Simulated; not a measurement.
{"formula": "LaMgPd", "space_group": "P-62m", "property": "thermal expansion", "method": {"name": "the quasi-harmonic approximation to first order (Grüneisen's relation), by finite displacements in r²SCAN", "program": "The DFT code for the forces and stresses, with our own scripts for the phonons and their sums", "known_error": "In our test of r²SCAN on 24 metals, mostly elements, the mean coefficient near 300 K was typically 10% from the measured one, and nine in ten were within 27%, while along an axis r²SCAN and PBEsol differed by up to 7 × 10⁻⁶/K in seven metals, and by 17 in a layered one."}, "notes": ["The phonons are frozen waves at 3 special wavevectors, in supercells of up to 36 atoms, with the crystal pulled and pushed by up to 0.8%.", "The modes and the stiffness are kept as at 0 K, so above 300 K a real crystal's coefficient usually rises further than these do.", "The full quasi-harmonic approximation, which lets the crystal soften as it swells, is no surer than the first order. Here the full approximation takes each frequency as a straight line in the strain. In our test on seven cubic crystals, a fifth to a third of its rise over the first-order value came from that simplification.", "In our test, a finer set of wavevectors typically moved the Grüneisen parameter of a group of modes by under 0.1, but by up to 0.4, and its mean frequency by up to 6%.", "The listed modes are at the volume of 0 K, and their Grüneisen parameters are for pressure from all sides. A single mode's is less sure than a group's, above all at a low frequency.", "In a metal the axes are much less sure than their mean.", "Left out are defects, melting and other changes of phase, and any anharmonicity beyond the modes' shift with strain.", "A mean coefficient is over the directions, and at one temperature unless a range is named. The bulk moduli are Reuss's bound. Those at 0 and 300 K are the static lattice's at those temperatures' volumes, so they have only the softening that comes from swelling. The modes are grouped by frequency, and their Grüneisen parameters are weighted by heat capacity. Those, the thermal pressures and any compliances are at the volume of 0 K with zero-point motion, and the mean coefficient is the thermal pressure over three times the modulus there.", "Wavevectors q are in the reciprocal axes of the conventional cell."], "caution": "Some of these results are doubtful; see the notes after them.", "values": {"mean_linear_expansion_at_300_K_1e-6_per_K": 15.0, "expansion_by_axis_at_300_K_1e-6_per_K": {"a": 15.4, "b": 15.4, "c": 14.1}, "thermal_pressure_by_axis_at_300_K_MPa_per_K": {"a": 2.7, "b": 2.7, "c": 2.9}, "compliances_at_0_K_per_TPa": {"S11 + S12": 16.5, "S13": -9.95, "S33": 23.2}, "mean_linear_expansion_by_temperature_1e-6_per_K": {"100 K": 12.0, "200 K": 14.4, "300 K": 15.0, "400 K": 15.3, "500 K": 15.4, "700 K": 15.6, "1000 K": 15.8, "1300 K": null}, "mean_linear_expansion_from_300_to_1000_K_1e-6_per_K": 15.5, "fully_quasi_harmonic_expansion_at_300_K_1e-6_per_K": 16.2, "electrons_part_of_expansion_1e-6_per_K": 0.2, "mean_gruneisen_parameter_at_300_K": 1.63, "mean_frequency_by_third_of_the_modes_cm-1": {"lowest": 63, "middle": 92, "highest": 212}, "gruneisen_parameter_by_third_of_the_modes": {"lowest": 1.7, "middle": 1.9, "highest": 1.4}, "part_of_mean_expansion_by_third_of_the_modes_1e-6_per_K": {"lowest": 5.1, "middle": 5.7, "highest": 4.0}, "thermal_pressure_at_300_K_MPa_per_K": 2.8, "zero_point_swelling_percent_of_volume": 0.39, "volume_at_300_K_Å3_per_atom": 24.39, "density_at_300_K_g_per_cm3": 6.12, "static_bulk_modulus_GPa": 62, "bulk_modulus_at_0_K_GPa": 61, "bulk_modulus_at_300_K_GPa": 59, "heat_capacity_at_constant_pressure_at_300_K_J_per_K_mol_atoms": 25.1, "specific_heat_at_300_K_J_per_g_K": 0.279, "electrons_part_of_heat_capacity_J_per_K_mol_atoms": 0.5, "calculated_wavevectors": [{"at": "M", "percent_of_zone": 25.0, "modes_as_cm-1_and_gruneisen_parameter": [[40, 1.6], [46, 1.1], [52, 1.2], [53, 1.5], [64, 2.0], [70, 2.4], [72, 2.4], [75, 1.9], [75, 1.6], [76, 1.9], [84, 2.7], [87, 1.9], [87, 2.3], [89, 2.2], [95, 1.5], [97, 2.4], [100, 1.4], [106, 1.8], [185, 1.34], [187, 1.39], [195, 1.45], [217, 1.51], [221, 1.53], [221, 1.25], [224, 1.27], [224, 1.44], [257, 1.4]]}, {"at": "q = (1/2, 0, 1/4)", "percent_of_zone": 50.0, "modes_as_cm-1_and_gruneisen_parameter": [[41, 1.3], [50, 0.9], [51, 1.4], [63, 1.1], [66, 2.2], [72, 1.8], [75, 1.4], [77, 2.9], [80, 2.3], [80, 1.8], [81, 1.5], [85, 1.7], [90, 2.0], [93, 1.6], [94, 1.5], [96, 2.4], [102, 2.2], [106, 1.2], [185, 1.29], [188, 1.47], [192, 1.43], [215, 1.37], [215, 1.37], [218, 1.45], [219, 1.48], [224, 1.49], [255, 1.39]]}, {"at": "L", "percent_of_zone": 25.0, "modes_as_cm-1_and_gruneisen_parameter": [[48, 0.7], [49, 1.3], [64, 3.1], [65, 0.7], [66, 1.2], [66, 2.8], [67, 1.7], [72, 1.6], [76, 0.8], [80, 1.5], [82, 1.8], [84, 2.2], [91, 0.9], [93, 1.9], [93, 1.9], [102, 2.5], [103, 2.1], [106, 1.1], [184, 1.27], [187, 1.44], [191, 1.54], [205, 1.48], [207, 1.51], [216, 1.44], [222, 1.49], [223, 1.35], [250, 1.48]]}]}, "structure": {"cell": {"a": 7.764, "c": 4.145}, "sites": [["La", "3f", 0.4181, 0, 0], ["Mg", "3g", 0.7673, 0, 0.5], ["Pd", "1a", 0, 0, 0], ["Pd", "2d", "1/3", "2/3", 0.5]], "relaxed_in": "r²SCAN", "starting_structure": "a calculated one from the Materials Project"}, "ground_state": {"method": "r²SCAN", "program": "dft", "energy_above_hull_meV_per_atom": 0, "magnetic_order": "none"}, "notes_on_the_results": {"notes": ["The wavevectors were chosen by the learned potentials PET-MAD and PET-OMat, which give 12.3 and 16.9 × 10⁻⁶/K for the mean coefficient at 300 K, on structures that the potentials relaxed and DFT didn't. In our tests such a set typically missed a denser one's mean coefficient by 1%, and one time in ten by 4%, and an axis by three times as much.", "By 1300 K its length along an axis has changed by over 1.7%, beyond which this first-order theory isn't trusted. At face value, and if the crystal stays solid, its mean coefficient is 16.0 × 10⁻⁶/K at 1300 K, which isn't counted as a result.", "No mode at these wavevectors has a negative Grüneisen parameter.", "In DFT the crystal has no imaginary mode at the wavevectors that were calculated for these numbers, near the volume that zero-point motion gives it. The electrons are smeared by 0.25 eV, which can hide an instability that comes from states near the Fermi level. The crystal is stable throughout the zone in the learned potentials PET-MAD and PET-OMat, on structures that the potentials relaxed and DFT didn't.", "A separate calculation of its harmonic spectrum, by frozen waves, found no imaginary mode at its own wavevectors.", "The remaining notes are on the crystal's structure and ground state.", "An estimate puts this formula's other structure higher. It rests on a stored DFT result in the DFT code's r²SCAN+rVV10, shifted by a fit to the scale of the DFT code's r²SCAN. Only the shift depends on a structure that a learned potential relaxed."]}, "run_times": {"this_property": ["The learned potential PET-MAD, relaxation, and quasi-harmonic phonons in supercells (9-atom unit cell): 95 s on 4 vCPUs (Intel Xeon).", "The learned potential PET-OMat, relaxation, and quasi-harmonic phonons in supercells (9-atom unit cell): 64 s on 4 vCPUs (Intel Xeon).", "r²SCAN single point, 14 runs (9 atoms, 396 k-points): 31 to 50 s each on 4 vCPUs (Intel Xeon), summing to 9.7 min.", "r²SCAN single point, 100 runs: from 12 s (18 atoms, 64 k-points) to 1.8 min (36 atoms, 45 k-points) on 16 vCPUs, summing to 66 min.", "Together these used 18 vCPU-hours."]}}